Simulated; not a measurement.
{"formula": "Li4FeSbPo2O12", "space_group": "P1", "property": "electric field gradients and quadrupole couplings", "method": {"name": "r²SCAN", "program": "dft", "known_error": "In our tests on 74 crystals, none a known magnet or with a U, 83 quadrupole couplings lay typically 10% from the measured ones, but small ones can be far off, and in four salts with nearly degenerate d orbitals Fe's Mössbauer splittings were mostly 1.6 to 3 times too large."}, "notes": ["The gradients are for atoms at rest. Vzz is the tensor's principal value of largest size. A coupling is the size of eQVzz/h, for the isotope's tabulated quadrupole moment Q (Stone, IAEA, INDC(NDS)-0833, 2021). A site's number counts its element's sites in the structure's order.", "Spin–orbit coupling is left out, which can move the gradients at and beside Sb and Po. In our tests it moved some heavy elements' by next to nothing, and Bi's in Bi₂Se₃ by over half.", "We haven't compared a gradient at Po1 and Po2 with measurement, so the known error doesn't cover it.", "The gradients are those of the magnetic state, whose order, uneven filling of the orbitals or slight distortion can give a site a gradient or an asymmetry that the structure's symmetry forbids. Where it makes a site's atoms differ, the largest is given. An NQR line leaves out the hyperfine field of that order, which would split it.", "The remaining notes are on the crystal's structure and ground state.", "Nearly all the compounds of Po from which the hull is built are copies of like elements' compounds, so a missing competing phase is likelier than usual.", "r²SCAN can choose the wrong magnetic order, or give one to a crystal that really has none."], "caution": "Some of these results are doubtful; see the notes after them.", "values": {"sites": {"Li1": {"Vzz_1e21_V_per_m2": 0.148, "asymmetry": 0.47, "isotope": "7Li", "quadrupole_coupling_size_MHz": 0.143, "highest_NQR_line_MHz": 0.074}, "Li2": {"Vzz_1e21_V_per_m2": 0.182, "asymmetry": 0.4, "isotope": "7Li", "quadrupole_coupling_size_MHz": 0.176, "highest_NQR_line_MHz": 0.09}, "Li3": {"Vzz_1e21_V_per_m2": -0.027, "asymmetry": 0.85, "isotope": "7Li", "quadrupole_coupling_size_MHz": 0.026, "highest_NQR_line_MHz": 0.014}, "Li4": {"Vzz_1e21_V_per_m2": 0.145, "asymmetry": 0.62, "isotope": "7Li", "quadrupole_coupling_size_MHz": 0.14, "highest_NQR_line_MHz": 0.074}, "Fe": {"Vzz_1e21_V_per_m2": 3.29, "asymmetry": 0.21}, "Sb": {"Vzz_1e21_V_per_m2": -3.63, "asymmetry": 0.05, "Vzz_axis": "towards a neighbouring O", "isotope": "121Sb", "quadrupole_coupling_size_MHz": 47.7, "highest_NQR_line_MHz": 14.3}, "Po1": {"Vzz_1e21_V_per_m2": 29.4, "asymmetry": 0.13}, "Po2": {"Vzz_1e21_V_per_m2": -32.6, "asymmetry": 0.1}, "O1": {"Vzz_1e21_V_per_m2": 11.9, "asymmetry": 0.56, "isotope": "17O", "quadrupole_coupling_size_MHz": 7.39, "highest_NQR_line_MHz": 2.1}, "O2": {"Vzz_1e21_V_per_m2": 12.8, "asymmetry": 0.62, "isotope": "17O", "quadrupole_coupling_size_MHz": 7.91, "highest_NQR_line_MHz": 2.23}, "O3": {"Vzz_1e21_V_per_m2": 14.8, "asymmetry": 0.22, "isotope": "17O", "quadrupole_coupling_size_MHz": 9.17, "highest_NQR_line_MHz": 2.73}, "O4": {"Vzz_1e21_V_per_m2": 13.9, "asymmetry": 0.19, "isotope": "17O", "quadrupole_coupling_size_MHz": 8.59, "highest_NQR_line_MHz": 2.56}, "O5": {"Vzz_1e21_V_per_m2": 12.6, "asymmetry": 0.56, "isotope": "17O", "quadrupole_coupling_size_MHz": 7.78, "highest_NQR_line_MHz": 2.21}, "O6": {"Vzz_1e21_V_per_m2": 16.0, "asymmetry": 0.19, "isotope": "17O", "quadrupole_coupling_size_MHz": 9.9, "highest_NQR_line_MHz": 2.95}, "O7": {"Vzz_1e21_V_per_m2": 17.3, "asymmetry": 0.21, "isotope": "17O", "quadrupole_coupling_size_MHz": 10.7, "highest_NQR_line_MHz": 3.19}, "O8": {"Vzz_1e21_V_per_m2": 12.8, "asymmetry": 0.56, "isotope": "17O", "quadrupole_coupling_size_MHz": 7.9, "highest_NQR_line_MHz": 2.25}, "O9": {"Vzz_1e21_V_per_m2": 15.3, "asymmetry": 0.18, "isotope": "17O", "quadrupole_coupling_size_MHz": 9.46, "highest_NQR_line_MHz": 2.82}, "O10": {"Vzz_1e21_V_per_m2": 12.2, "asymmetry": 0.53, "isotope": "17O", "quadrupole_coupling_size_MHz": 7.58, "highest_NQR_line_MHz": 2.17}, "O11": {"Vzz_1e21_V_per_m2": 13.5, "asymmetry": 0.13, "isotope": "17O", "quadrupole_coupling_size_MHz": 8.37, "highest_NQR_line_MHz": 2.5}, "O12": {"Vzz_1e21_V_per_m2": 12.0, "asymmetry": 0.53, "isotope": "17O", "quadrupole_coupling_size_MHz": 7.43, "highest_NQR_line_MHz": 2.13}}}, "structure": {"cell": {"a": 5.18, "b": 5.494, "c": 7.573, "alpha": 94.58, "beta": 89.84, "gamma": 90.09}, "sites": [["Li", "1a", 0, 0, 0], ["Li", "1a", 0.0041, 0.9866, 0.5357], ["Li", "1a", 0.5033, 0.5281, 0.9987], ["Li", "1a", 0.5077, 0.5204, 0.5306], ["Fe", "1a", 0.5027, 0.9451, 0.8012], ["Sb", "1a", 0.0039, 0.4325, 0.3001], ["Po", "1a", 0.0044, 0.4362, 0.8006], ["Po", "1a", 0.5023, 0.9371, 0.3013], ["O", "1a", 0.1492, 0.403, 0.5413], ["O", "1a", 0.1612, 0.103, 0.2372], ["O", "1a", 0.2068, 0.7436, 0.8741], ["O", "1a", 0.3154, 0.2359, 0.8761], ["O", "1a", 0.3279, 0.5944, 0.2367], ["O", "1a", 0.3718, 0.9025, 0.5512], ["O", "1a", 0.6379, 0.9082, 0.0541], ["O", "1a", 0.7004, 0.2487, 0.3917], ["O", "1a", 0.6736, 0.6141, 0.7542], ["O", "1a", 0.8183, 0.7321, 0.3892], ["O", "1a", 0.8261, 0.1003, 0.7535], ["O", "1a", 0.8578, 0.4125, 0.0623]], "relaxed_in": "r²SCAN", "starting_structure": "a guess, made by putting other elements into another crystal's structure, with its cell estimated from like compounds, by learned potentials and a fit to DFT's volumes"}, "ground_state": {"method": "r²SCAN", "program": "dft", "energy_above_hull_meV_per_atom": 97, "magnetic_order": "antiferromagnetic"}, "notes_on_the_results": {"notes": ["By Löwdin's projections, Sb's p orbital along the axis of Vzz holds 0.59 electrons, and the two across it 0.59 each on average. These counts move charge from anions to cations, so they compare only between sites with like neighbours, and to about 0.03 electron. In our tests an imbalance of under 0.2 electron followed the gradient poorly.", "Where the asymmetry is near 1, Vzz's sign and axis say little.", "The remaining notes are on the crystal's structure and ground state.", "The ground state's band edges weren't searched for again with spin–orbit coupling, so its gap with that may be too wide.", "Without a U, the gap in r²SCAN of a compound with moments on an open d shell can be several times too narrow."]}, "run_times": {"this_property": ["r²SCAN single point with electric field gradients (40 atoms, 100 k-points, spin-polarised): 2.5 min on 16 vCPUs (Intel Xeon).", "r²SCAN single point (40 atoms, 100 k-points, spin-polarised): 2.6 min on 16 vCPUs (Intel Xeon).", "Together these used 82 vCPU-minutes."]}}